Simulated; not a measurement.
{"formula": "BiCu5S4", "space_group": "Pmmn", "property": "spin–orbit splittings at the band edges", "method": {"name": "r²SCAN with spin–orbit coupling", "program": "dft", "known_error": "In our tests on 11 semiconductors with no atom heavier than tellurium, r²SCAN's split-off energies were typically 5% under the measured ones (in Carrier and Wei, arXiv:cond-mat/0403409), while its gaps are usually too narrow, and its spin splittings have had only one test against measurement (Sakano et al., arXiv:1205.3005)."}, "notes": ["The bands, and so the gap, were made self-consistent with spin–orbit coupling, with no atom moved.", "The remaining notes are on the crystal's structure and ground state.", "r²SCAN puts Cu's and Ag's filled d levels too high, so such a compound's gap is typically 0.6 to 1.1 eV too narrow, and can close."], "structure": {"origin_choice": 2, "cell": {"a": 7.63, "b": 9.546, "c": 5.088}, "sites": [["Bi", "2a", 0.25, 0.25, 0.1654], ["Cu", "2b", 0.25, 0.75, 0.7302], ["Cu", "8g", 0.0275, 0.0737, 0.7956], ["S", "4e", 0.25, 0.5482, 0.9893], ["S", "4f", 0.5028, 0.25, 0.5201]], "relaxed_in": "r²SCAN", "starting_structure": "a calculated one from the Alexandria database"}, "values": {"r²SCAN_gap_without_the_coupling_eV": 0.06, "r²SCAN_gap_with_the_coupling_eV": 0.0}, "ground_state": {"method": "r²SCAN", "program": "dft", "energy_above_hull_meV_per_atom": 98, "magnetic_order": "none"}, "notes_on_the_results": {"notes": ["With the coupling any gap is under 0.05 eV in this functional, so there are no band edges to tell of.", "HSE06 with the coupling keeps a gap, of 0.44 eV.", "The remaining notes are on the crystal's structure and ground state.", "Spin–orbit coupling takes the ground state's density of states at the Fermi level from 0.00 to 0.04 per eV per atom."]}, "run_times": {"this_property": ["r²SCAN+SOC single point with band energies (20 atoms, 54 k-points, with a search for the band edges over many further k-points): 54 s on 16 vCPUs (AMD EPYC)."]}}